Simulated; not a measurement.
{"formula": "KCe2Se4", "space_group": "Imma", "property": "plasma frequency and Fermi velocity", "method": {"name": "r²SCAN+rVV10", "program": "The DFT code and BoltzTraP2 26.3.1", "known_error": "In our tests on 28 metals, its plasma frequencies missed the measured ones by 13% in the median and were mostly too high, most of all in the magnets Fe and FeSn, at 1.7 and 2.6 times the measured."}, "notes": ["BoltzTraP2 interpolated the bands from 206 irreducible k-points. The sums over the Fermi surface are at 300 K, without spin–orbit coupling. The plasma frequency is Drude's, unscreened. All electrons are taken to have one mean free path λ, which isn't calculated. Correlations that make electrons heavier are left out.", "These are the figures of the magnetic order that is given, and can change much with that order.", "Where Ce's 4f states lie at the Fermi level, their correlation can make the real velocity and plasma frequency far lower.", "The remaining notes are on the crystal's structure and ground state.", "r²SCAN leaves the 4f electron of trivalent Ce at the Fermi level, which can make an insulator a metal. A partly filled 4f shell has several states in r²SCAN, and a calculation can end in one that is up to 0.1 eV per atom above the lowest.", "r²SCAN+rVV10 can give a metal moments that are too large, or that the real one lacks, and can choose the wrong order."], "caution": "Some of these results are doubtful; see the notes after them.", "values": {"plasma_frequency_eV": 0.1, "rms_fermi_velocity_1e5_m_per_s": 0.08, "resistivity_times_mean_free_path_1e-16_ohm_m2": 402, "lowest_plasma_frequency_eV": 0.07, "highest_plasma_frequency_eV": 0.14, "resistivity_times_mean_free_path_along_best_axis_1e-16_ohm_m2": 232, "resistivity_times_mean_free_path_along_worst_axis_1e-16_ohm_m2": 741, "spin_polarisation_of_current_percent": 100}, "structure": {"cell": {"a": 8.654, "b": 8.737, "c": 12.256}, "sites": [["K", "4c", 0.25, 0.25, 0.25], ["Ce", "4a", 0, 0, 0], ["Ce", "4d", 0.25, 0.25, 0.75], ["Se", "8h", 0, 0.0242, 0.7631], ["Se", "8i", 0.2211, 0.25, 0.9877]], "relaxed_in": "r²SCAN+rVV10", "starting_structure": "a calculated one from the Alexandria database"}, "ground_state": {"method": "r²SCAN+rVV10", "program": "dft", "energy_above_hull_meV_per_atom": 96, "magnetic_order": "ferromagnetic", "kind_of_order_is_decided_in_this_method": false}, "notes_on_the_results": {"notes": ["The plasma frequency is 0.14 eV along a, 0.08 along b and 0.07 along c, with a root mean square of 0.10.", "The resistivity times λ is 232 × 10⁻¹⁶ Ω m² along a, 554 along b and 741 along c, with a harmonic mean of 402.", "The mean plasma frequency is 0.10 eV for the majority spin and 0.00 eV for the minority spin, which add in squares. In these sums the two spins have 2.29 and 0.00 states per eV and atom. With one relaxation time, the current's spin polarisation is 100%, in favour of the majority spin.", "A plasma frequency under 0.2 eV may be mostly the k-mesh's noise.", "The remaining notes are on the crystal's structure and ground state.", "The magnetic order is undecided, since the lowest states are too close to rank with confidence."]}, "run_times": {"this_property": ["r²SCAN+rVV10 single point with band energies, 5 runs (14 atoms, 192 k-points, spin-polarised): from 99 s (bands at 95 k-points) to 3.3 min (bands at 320 k-points) on 16 vCPUs (Intel Xeon), summing to 11 min.", "BoltzTraP2, band interpolation and Boltzmann transport, 3 runs (14 atoms, 5 bands): from 2 s (95 irreducible k-points) to 3 s (206 irreducible k-points) on 4 vCPUs (Intel Xeon), summing to 8 s.", "Together these used 3.0 vCPU-hours."]}}